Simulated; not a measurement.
{"material": "ZrO2 with Ca on 3.12% of the cation sites and compensating vacancies on 1.56% of the O sites, as a (001) film at -2% biaxial strain", "wanted": "its permittivity, stiffness and piezoelectric constants", "series": ["Fluorite oxides with 1 Ca on cation sites and 1 anion vacancy, in a cell of 32 formula units, as a (001) film at -2% strain: the host changes", "ZrO2 with 1 X on cation sites and 1 anion vacancy, in a cell of 32 formula units, as a (001) film at -2% strain: the element X changes", "ZrO2 with 1 Ca on cation sites and 1 anion vacancy, in a cell of 32 formula units, as a (001) film: the strain changes", "ZrO2 with n Ca on cation sites and n anion vacancies, in a cell of 32 formula units, as a (001) film at -2% strain: the number n changes"], "method": "Plane-wave PAW DFT in our DFT code, at 0 K, in a neutral periodic cell of 32 formula units, Zr31CaO63, with a smooth cutoff centred at 570 eV (510 in HSE06). Structures were searched with the learned potential PET-MAD, and relaxed on the forces of r²SCAN+rVV10. The cations are in one fixed quasi-random arrangement. Vacancies and guest anions are on the lowest sites that a search of each stress-free phase found. The search for the tetragonal phase leans against forms in which Hf and Zr lose their eighth bond, so such a form can lie lower. The film is a bulk cell with no surfaces, whose plane is held at this strain from the same composition's stress-free polar phase (positive is tensile). It can stretch and shear out of that plane. The other phases are clamped to that plane, each in the lowest of the orientations that fit it best. One that wasn't found may last in an orientation that fits less well. Values in r²SCAN, PBEsol and LDA are each relaxed again in that functional, on its own lattice. Gaps are between the last filled and the first empty level on four k-points that include Γ, after a search for lower electronic states, and HSE06's are on the r²SCAN+rVV10 structures. Optical permittivities and Born charges are by perturbation theory, on k-points that our DFT code refines. The ions' harmonic response, the stiffness and the Berry phases are by finite differences on the k-point (¼, ¼, ¼).", "definitions": "Permittivities are relative and at fixed strain, stiffnesses are at fixed field, and piezoelectric constants are the proper ones. All are those of one domain, with no part from moving walls, hopping defects or a change of phase. Axes 1, 2 and 3 are x, y and z, which lie along or near each cell's a, b and c. In the polar phase a is the long axis, and c points along the polarisation as counted from the fluorite structure. The tetragonal phase has a cell like the fluorite's, and its fourfold axis is that of its largest shift, which is usually a. d33f is along the normal of the film, with the plane across it clamped. A mean is a third of the trace. Stiffnesses are the slopes of the stress in the strained state, and C13 is that of σ3. The effective polar frequency is that at which one vibration with all the Born charges' strength would give the ions' part of the permittivity. The shifts are means along axis 3, for a field or a strain along it, and linearity is tested only there. Coordinations are Hoppe's effective ones.", "known_errors": ["Mean errors of r²SCAN+rVV10 against measurements at room temperature, with marks that were set beforehand: monoclinic and polar fluorites' static permittivity, 17% on 4 values (mark 25%); bulk yttria-stabilised zirconia's static permittivity, 21% on 4 values (mark 20%) and 44% on 1 change with doping, which misses; doped tetragonal and cubic films' static permittivity, 41% on 6 values (mark 25%), which misses; yttria-stabilised zirconia's optical permittivity, 9% on 1 value (mark 10%).", "For HfO2 and its alloys alone, the sizes were off by these amounts: static permittivity −31 to +145% (8 values).", "For ZrO2 and its alloys alone, the sizes were off by these amounts: static permittivity −11 to +27% (6 values); optical permittivity +9% (1 value).", "Laboratories differ by up to about half on these permittivities. Stiffnesses, piezoelectric constants, strained films and uncompensated vacancies weren't checked against measurements.", "Against denser k-meshes, in one or two doped cells, the semilocal permittivities, stiffnesses and e33 moved by 0.2% at most, and the shears' e by under 2%, but the one k-point splits tetragonal HfO2's two equal principal values by up to 6%.", "In 16 polar cells VASP, along our DFT code's patterns of shifts, differed on average by 2.9% in the ions' part of ε33, 3.7% in e33 and 0.6% in C33.", "In 3 doped hafnias, the standard deviation between two or three quasi-random arrangements was 0 to 2% in the monoclinic phase's mean static permittivity, 1 to 5% in the polar one's, 18 to 39% in the tetragonal one's and 7 to 43% in e33.", "In 5 doped zirconias, the standard deviation between two or three quasi-random arrangements was 0 to 1% in the monoclinic phase's mean static permittivity, 1 to 10% in the polar one's, 2 to 7% in the tetragonal one's and 3 to 32% in e33."], "doubts": ["Some of these results are doubtful; see the notes after them."], "phases": {"polar orthorhombic (Pca2₁)": {"mean_static_permittivity": {"r²SCAN+rVV10": 23.6, "r²SCAN": 24.1, "PBEsol": 24.8, "LDA": 23.8}, "static_permittivity_normal_to_the_film": {"r²SCAN+rVV10": 27.1, "r²SCAN": 27.5, "PBEsol": 27.9, "LDA": 27.4}, "static_permittivity_11_22_33": {"r²SCAN+rVV10": [20.0, 23.7, 27.1], "r²SCAN": [20.4, 24.4, 27.5], "PBEsol": [21.1, 25.5, 27.9], "LDA": [19.9, 24.2, 27.4]}, "mean_optical_permittivity": {"r²SCAN+rVV10": 4.99, "r²SCAN": 4.97, "PBEsol": 5.45, "LDA": 5.43}, "e33_C_per_m2": {"r²SCAN+rVV10": -0.88, "r²SCAN": -0.62, "PBEsol": -0.77, "LDA": -1.09}, "e31_C_per_m2": {"r²SCAN+rVV10": -0.51, "r²SCAN": -0.63, "PBEsol": -0.43, "LDA": -0.07}, "e32_C_per_m2": {"r²SCAN+rVV10": -2.03, "r²SCAN": -1.91, "PBEsol": -1.88, "LDA": -1.98}, "e15_C_per_m2": {"r²SCAN+rVV10": -0.01, "r²SCAN": -0.04, "PBEsol": 0.0, "LDA": 0.07}, "e24_C_per_m2": {"r²SCAN+rVV10": 0.8, "r²SCAN": 0.81, "PBEsol": 0.85, "LDA": 0.9}, "d33f_pm_per_V": {"r²SCAN+rVV10": -2.21, "r²SCAN": -1.54, "PBEsol": -1.98, "LDA": -2.67}, "C11_C22_C33_GPa": {"r²SCAN+rVV10": [423, 376, 399], "r²SCAN": [412, 380, 402], "PBEsol": [408, 366, 389], "LDA": [431, 382, 407]}, "C23_C13_C12_GPa": {"r²SCAN+rVV10": [144, 138, 195], "r²SCAN": [145, 132, 187], "PBEsol": [143, 137, 191], "LDA": [151, 154, 211]}, "C44_C55_C66_GPa": {"r²SCAN+rVV10": [87, 91, 131], "r²SCAN": [85, 87, 127], "PBEsol": [80, 85, 124], "LDA": [83, 91, 131]}, "gap_eV": {"r²SCAN+rVV10": 3.93, "r²SCAN": 3.99, "PBEsol": 3.52, "LDA": 3.5, "HSE06": 5.07}, "lattice_constants_A": {"r²SCAN+rVV10": [5.167, 4.963, 5.173], "r²SCAN": [5.182, 4.974, 5.185], "PBEsol": [5.154, 4.953, 5.162], "LDA": [5.11, 4.92, 5.126]}, "what_explains_them_in_r²SCAN+rVV10": {"angles_deg": [89.9, 90.1, 90.0], "volume_per_cation_site_A3": 33.17, "density_g_per_cm3": 6.064, "by_element": {"Ca": {"coordination": 5.9, "bond_A": 2.279, "bader_charge_e": 1.57, "mean_born_charge_e": 2.57, "shift_against_O_pm_per_MV_per_cm": 1.1, "shift_against_O_pm_per_percent_of_strain": -1.59}, "Zr": {"coordination": 6.7, "bond_A": 2.128, "bader_charge_e": 2.68, "mean_born_charge_e": 5.35, "shift_against_O_pm_per_MV_per_cm": 0.92, "shift_against_O_pm_per_percent_of_strain": -0.82}, "O": {"coordination": 3.4, "bond_A": 2.128, "bader_charge_e": -1.34, "mean_born_charge_e": -2.67}}, "mean_stress_in_the_plane_GPa": -9.4, "anions'_mean_polar_shift_A": 0.291, "vacancies'_and_guest_anions'_sites": [{"what": "anion vacancy", "bonded_sites": ["Ca", "Zr", "Zr"], "nearest_dopant_A": 2.0}], "effective_polar_frequency_per_cm": 318, "ions'_part_of_the_permittivity_33": {"linear": 22.2, "between fields of ±1 MV/cm": 22.2}, "with_the_ions_clamped": {"e33_C_per_m2": 0.65, "C33_GPa": 431}, "ions'_part_of_e33_C_per_m2": {"linear": -1.53, "between strains of ±0.5%": -1.54}}}, "tetragonal (P4₂/nmc)": {"orientation": "It has its fourfold axis in the film's plane.", "mean_static_permittivity": {"r²SCAN+rVV10": 37.1, "r²SCAN": 40.9, "PBEsol": 39.9, "LDA": 34.1}, "static_permittivity_normal_to_the_film": {"r²SCAN+rVV10": 49.5, "r²SCAN": 56.1, "PBEsol": 53.1, "LDA": 42.7}, "static_permittivity's_principal_values": {"r²SCAN+rVV10": [19.6, 41.8, 50.0], "r²SCAN": [19.5, 46.3, 56.9], "PBEsol": [21.0, 45.1, 53.7], "LDA": [21.3, 37.8, 43.1]}, "mean_optical_permittivity": {"r²SCAN+rVV10": 5.06, "r²SCAN": 5.03, "PBEsol": 5.53, "LDA": 5.53}, "gap_eV": {"r²SCAN+rVV10": 4.35, "r²SCAN": 4.4, "PBEsol": 3.83, "LDA": 3.79, "HSE06": 5.49}, "lattice_constants_A": {"r²SCAN+rVV10": [5.167, 4.963, 5.129], "r²SCAN": [5.182, 4.974, 5.142], "PBEsol": [5.154, 4.953, 5.115], "LDA": [5.11, 4.92, 5.071]}, "share_of_Hf_and_Zr_with_eight_bonds_of_those_that_vacancies_allow": {"r²SCAN+rVV10": 1.0, "r²SCAN": 1.0, "PBEsol": 1.0, "LDA": 1.0}, "what_explains_them_in_r²SCAN+rVV10": {"angles_deg": [89.6, 90.1, 90.0], "volume_per_cation_site_A3": 32.89, "density_g_per_cm3": 6.116, "by_element": {"Ca": {"coordination": 6.8, "bond_A": 2.297, "bader_charge_e": 1.57, "mean_born_charge_e": 2.55, "shift_against_O_pm_per_MV_per_cm": 1.35}, "Zr": {"coordination": 6.8, "bond_A": 2.148, "bader_charge_e": 2.69, "mean_born_charge_e": 5.44, "shift_against_O_pm_per_MV_per_cm": 1.66}, "O": {"coordination": 3.5, "bond_A": 2.151, "bader_charge_e": -1.35, "mean_born_charge_e": -2.72}}, "mean_stress_in_the_plane_GPa": -7.3, "anions'_mean_tetragonal_shift_along_a_b_c_A": [0.23, 0.0, 0.01], "vacancies'_and_guest_anions'_sites": [{"what": "anion vacancy", "bonded_sites": ["Ca", "Zr", "Zr", "Zr"], "nearest_dopant_A": 2.0}], "effective_polar_frequency_per_cm": 244, "ions'_part_of_the_permittivity_33": {"linear": 44.2, "between fields of ±1 MV/cm": 44.2}}}, "monoclinic (P2₁/c)": {"orientation": "It has its long axis (when stress-free) along the film's normal and its twofold axis in the film's plane.", "mean_static_permittivity": {"r²SCAN+rVV10": 18.6, "r²SCAN": 18.9, "PBEsol": 19.4, "LDA": 18.3}, "static_permittivity_normal_to_the_film": {"r²SCAN+rVV10": 16.0, "r²SCAN": 16.2, "PBEsol": 16.5, "LDA": 15.6}, "static_permittivity's_principal_values": {"r²SCAN+rVV10": [15.7, 19.6, 20.5], "r²SCAN": [15.9, 20.1, 20.7], "PBEsol": [16.2, 20.4, 21.4], "LDA": [15.5, 19.2, 20.3]}, "mean_optical_permittivity": {"r²SCAN+rVV10": 4.85, "r²SCAN": 4.81, "PBEsol": 5.26, "LDA": 5.26}, "gap_eV": {"r²SCAN+rVV10": 4.13, "r²SCAN": 4.21, "PBEsol": 3.67, "LDA": 3.64, "HSE06": 5.26}, "lattice_constants_A": {"r²SCAN+rVV10": [5.167, 4.963, 5.376], "r²SCAN": [5.182, 4.974, 5.41], "PBEsol": [5.154, 4.953, 5.383], "LDA": [5.11, 4.92, 5.336]}, "what_explains_them_in_r²SCAN+rVV10": {"angles_deg": [97.8, 90.0, 90.0], "volume_per_cation_site_A3": 34.15, "density_g_per_cm3": 5.89, "by_element": {"Ca": {"coordination": 5.8, "bond_A": 2.254, "bader_charge_e": 1.57, "mean_born_charge_e": 2.59, "shift_against_O_pm_per_MV_per_cm": 0.48}, "Zr": {"coordination": 6.6, "bond_A": 2.12, "bader_charge_e": 2.67, "mean_born_charge_e": 5.28, "shift_against_O_pm_per_MV_per_cm": 0.46}, "O": {"coordination": 3.4, "bond_A": 2.122, "bader_charge_e": -1.34, "mean_born_charge_e": -2.64}}, "mean_stress_in_the_plane_GPa": -9.5, "vacancies'_and_guest_anions'_sites": [{"what": "anion vacancy", "bonded_sites": ["Ca", "Zr", "Zr"], "nearest_dopant_A": 2.0}], "effective_polar_frequency_per_cm": 365, "ions'_part_of_the_permittivity_33": {"linear": 11.4, "between fields of ±1 MV/cm": 11.4}}}}, "changes": {"from": "ZrO2 with Ca on 3.12% of the cation sites and compensating vacancies on 1.56% of the O sites, as a (001) film at 0% biaxial strain", "the polar phase's static permittivity normal to the film": {"r²SCAN+rVV10": -0.5, "r²SCAN": -0.9, "PBEsol": -0.5, "LDA": 0.6, "methods_agree_on_the_sign": "no"}, "the polar phase's e33, in C/m²": {"r²SCAN+rVV10": 0.61, "r²SCAN": 0.67, "PBEsol": 0.61, "LDA": 0.53, "methods_agree_on_the_sign": "yes"}, "the polar phase's d33 with its plane clamped, in pm/V": {"r²SCAN+rVV10": 1.81, "r²SCAN": 1.9, "PBEsol": 1.86, "LDA": 1.69, "methods_agree_on_the_sign": "yes"}, "the tetragonal phase's static permittivity normal to the film, with its fourfold axis in the film's plane": {"r²SCAN+rVV10": -16.9, "r²SCAN": -23.6, "PBEsol": -20.7, "LDA": -12.3, "methods_agree_on_the_sign": "yes"}, "the monoclinic phase's static permittivity normal to the film, with its long axis (when stress-free) along the film's normal and its twofold axis in the film's plane": {"r²SCAN+rVV10": -0.4, "r²SCAN": -0.6, "PBEsol": -0.5, "LDA": -0.4, "methods_agree_on_the_sign": "yes"}}, "r²SCAN+rVV10_structure_of_the_polar_phase": {"cell_A": [[10.335, 0.0, 0.0], [0.0, 9.927, 0.0], [-0.022, 0.017, 10.345]], "fractional_positions": {"Ca": "0.9889 0.9942 0.9928", "Zr": "0.9821 0.9897 0.5033; 0.0141 0.7595 0.7526; 0.0141 0.7606 0.2505; 0.9851 0.4858 0.9985; 0.9821 0.4936 0.5028; 0.0152 0.2592 0.7460; 0.0090 0.2653 0.2662; 0.7660 0.9883 0.7493; 0.7683 0.9897 0.2490; 0.7375 0.7620 0.0016; 0.7332 0.7600 0.5004; 0.7656 0.4893 0.7516; 0.7650 0.4929 0.2483; 0.7334 0.2562 0.0020; 0.7306 0.2575 0.5001; 0.4822 0.9884 0.0011; 0.4822 0.9889 0.5008; 0.5167 0.7589 0.7508; 0.5158 0.7606 0.2511; 0.4894 0.4947 0.9988; 0.4831 0.4910 0.4980; 0.5178 0.2583 0.7486; 0.5154 0.2585 0.2503; 0.2634 0.9858 0.7536; 0.2626 0.9877 0.2532; 0.2319 0.7591 0.0014; 0.2321 0.7592 0.5009; 0.2655 0.4935 0.7465; 0.2641 0.4912 0.2446; 0.2517 0.2625 0.9883; 0.2357 0.2581 0.4978", "O": "0.8660 0.8494 0.8710; 0.8795 0.8506 0.6241; 0.8686 0.8542 0.3771; 0.8744 0.8441 0.1302; 0.9356 0.5831 0.8185; 0.8137 0.5883 0.5694; 0.9330 0.5878 0.3201; 0.8144 0.5833 0.0629; 0.8702 0.3465 0.8761; 0.8793 0.3532 0.6246; 0.8655 0.3554 0.3780; 0.8862 0.3531 0.1280; 0.9325 0.0867 0.7916; 0.8096 0.0840 0.5593; 0.9370 0.0873 0.3176; 0.8206 0.0993 0.0796; 0.6167 0.8965 0.8766; 0.6292 0.8956 0.6247; 0.6173 0.8965 0.3752; 0.6297 0.8995 0.1249; 0.6840 0.6602 0.8169; 0.5631 0.6619 0.5656; 0.6836 0.6615 0.3178; 0.5659 0.6633 0.0697; 0.6193 0.3959 0.8735; 0.6305 0.3961 0.6242; 0.6168 0.3965 0.3737; 0.6338 0.3946 0.1242; 0.6817 0.1583 0.8208; 0.5630 0.1600 0.5700; 0.6829 0.1616 0.3181; 0.5596 0.1611 0.0674; 0.3700 0.8515 0.8764; 0.3793 0.8531 0.6268; 0.3681 0.8518 0.3765; 0.3813 0.8539 0.1256; 0.4351 0.5890 0.8168; 0.3148 0.5881 0.5668; 0.4321 0.5870 0.3134; 0.3138 0.5831 0.0641; 0.3731 0.3574 0.8687; 0.3820 0.3524 0.6213; 0.3654 0.3544 0.3701; 0.3871 0.3557 0.1207; 0.4258 0.0941 0.8254; 0.3129 0.0881 0.5714; 0.4316 0.0890 0.3205; 0.2988 0.0869 0.0700; 0.1251 0.8858 0.8706; 0.1290 0.8966 0.6253; 0.1173 0.8954 0.3778; 0.1341 0.8879 0.1306; 0.1824 0.6556 0.8210; 0.0653 0.6608 0.5712; 0.1847 0.6588 0.3209; 0.0701 0.6473 0.0777; 0.1228 0.3936 0.8739; 0.1323 0.3948 0.6232; 0.1170 0.3999 0.3746; 0.1300 0.3579 0.1198; 0.1728 0.1518 0.8341; 0.0637 0.1654 0.5609; 0.1802 0.1608 0.3150"}}, "notes_on_the_results": {"doubts": ["The methods disagree widely on the polar phase's e33, in C/m²: from -1.09 to -0.62."]}, "run_times": ["one phase's search with PET-MAD, and its r²SCAN+rVV10 relaxations in our DFT code, 6 runs (95 atoms): 560 to 1,906 s each on 4 vCPUs (AMD EPYC).", "one phase's r²SCAN+rVV10 relaxations in our DFT code as a clamped film, with starts and steps from PET-MAD, 3 runs (95 atoms): 147 to 306 s each on 8 vCPUs (AMD EPYC).", "r²SCAN+rVV10 relaxations and responses to fields and strains, for 3 phases, in our DFT code (95 atoms): 2,936 s on 16 vCPUs (AMD EPYC).", "the phases relaxed again in r²SCAN, in our DFT code, with steps from PET-MAD (95 atoms): 260 s on 8 vCPUs (AMD EPYC).", "r²SCAN relaxations and responses to fields and strains, for 3 phases, in our DFT code (95 atoms): 1,414 s on 16 vCPUs (AMD EPYC).", "the phases relaxed again in PBEsol, in our DFT code, with steps from PET-MAD (95 atoms): 172 s on 8 vCPUs (AMD EPYC).", "PBEsol relaxations and responses to fields and strains, for 3 phases, in our DFT code (95 atoms): 1,338 s on 16 vCPUs (AMD EPYC).", "the phases relaxed again in LDA, in our DFT code, with steps from PET-MAD (95 atoms): 191 s on 8 vCPUs (AMD EPYC).", "LDA relaxations and responses to fields and strains, for 3 phases, in our DFT code (95 atoms): 1,034 s on 16 vCPUs (AMD EPYC).", "HSE06 single points in our DFT code, with a search for lower electronic states (95 atoms): 34 s on one H200."]}